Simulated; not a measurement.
{"formula": "Ba2TiO4", "space_group": "P2_1/c", "property": "point defect", "of": {"defect": "N on O's site", "site": ["O", "4e", 0.2791, 0.0091, 0.5655]}, "method": {"name": "r²SCAN supercell at one k-point, searched from several starting structures in PBEsol, relaxed in VASP, given its energies by single points in our DFT code, corrected for its size, and set against HSE06's band edges, with VASP's changes of energy in a larger supercell of 112 atoms", "program": "VASP 6.6.1 for the supercells' structures, with our DFT code for their energies, our DFT code for the band edges and the permittivity, and pydefect 0.10.1 for the correction", "known_error": "Twenty-four acceptors' levels were 0.26 eV from measured ones on average, and mostly too deep; formation energies were 0.5 eV off for Schottky and Frenkel pairs, nearly all in halides, and a like calculation of neutral oxygen vacancies was 0.8 eV off; those tests had no larger supercell, with which 21 acceptors' error fell from 0.22 to 0.16 eV. All those tests but the oxygen vacancies' had VASP's energies for the supercells, and not our DFT code's. The cells weren't relaxed again in our DFT code, which would usually change the energies only slightly. A capture's relaxation and emission peak are more sensitive to that."}, "notes": ["The remaining notes are on the crystal's structure and ground state.", "In a wide-gap oxide of Ti, V, Nb, Ta, Mo or W, the gap in r²SCAN is typically 0 to 15% below the measured edge of absorption, by our tests."], "caution": "Some of these results are doubtful; see the notes after them.", "values": {"host_band_gap_eV": 5.74, "stable_charges": [3, 2, 1, 0, -1], "further_charges_may_be_stable": true, "transition_levels": [{"charges": "+3/+2", "above_valence_band_eV": 1.32, "below_conduction_band_eV": 4.41}, {"charges": "+2/+1", "above_valence_band_eV": 1.71, "below_conduction_band_eV": 4.02}, {"charges": "+1/0", "above_valence_band_eV": 2.31, "below_conduction_band_eV": 3.43}, {"charges": "0/-1", "above_valence_band_eV": 2.52, "below_conduction_band_eV": 3.21}], "formation_energy_with_fermi_level_at_valence_band_top_eV": {"+3": -3.4, "+2": -2.07, "+1": -0.36, "0": 1.95, "-1": 4.47}, "formation_energy_with_fermi_level_in_mid_gap_eV": 1.6, "growth_for_these_energies": {"favours_the_defect": "most", "chemical_potentials_from_elements_at_0_K_eV": {"N": -1.03, "O": -4.46}, "in_equilibrium_with": ["N₂ gas at 1000 K and 1 bar", "solid Ba₃TiO₅ from the Materials Project", "solid BaTiN₂ (structure by analogy)"]}, "unpaired_electrons": {"+3": 0, "+2": 1, "+1": 0, "0": 1, "-1": 0}, "capture_of_a_carrier": {"charge_before": 0, "captures": "electron", "zero_phonon_line_eV": 3.21, "relaxation_energy_eV": 1.02, "mean_phonon_energy_meV": 59, "huang_rhys_factor": 17.4, "classical_barrier_to_nonradiative_capture_eV": 1.18, "emission_peak_if_radiative_eV": 2.19, "emission_width_at_300_K_eV": 0.64}}, "structure": {"cell": {"a": 6.148, "b": 7.682, "c": 11.873, "beta": 117.45}, "sites": [["Ba", "4e", 0.0251, -0.0011, 0.3007], ["Ba", "4e", 0.3069, 0.1594, 0.0743], ["Ti", "4e", 0.3434, 0.72, 0.0828], ["O", "4e", 0.1424, 0.6755, 0.6375], ["O", "4e", 0.2591, 0.6813, 0.4281], ["O", "4e", 0.2791, 0.0091, 0.5655], ["O", "4e", 0.3336, 0.2397, 0.8116]], "relaxed_in": "r²SCAN", "starting_structure": "a measured one from the Crystallography Open Database"}, "ground_state": {"method": "r²SCAN", "program": "our DFT code", "energy_above_hull_meV_per_atom": 0, "magnetic_order": "none"}, "notes_on_the_results": {"notes": ["Charges from +3 to −1 were calculated, in a supercell of 56 atoms whose images lie 9.8 Å apart. There, at one mean-value k-point, away from Γ, VASP relaxed 100 defect structures with PBEsol, and then, with r²SCAN, the best at each charge that the defect held. A relaxation stops, often at its first step in the second functional, once it is predicted to gain under 4 meV more in the first or 8 meV in the second, and that gain is counted. One that runs out of steps may have up to 50 meV left. The size correction (after Kumagai and Oba) uses a static permittivity of 13.0 to 16.5 by axis. Each of three sites of O had its own search through the charges. The numbers here are for the site O3, on which the defect costs least in r²SCAN, to within 0.05 eV, at a charge of 0. Of the four sites that O has, only three were calculated.", "Aligned by the mean electrostatic potential, HSE06's valence-band top lies 0.70 eV below r²SCAN's, and its conduction-band bottom 0.29 eV above r²SCAN's, whose gap is 4.75 eV with the supercell's settings. Unless it is said below, a deep level stays put while those edges move, so its depth changes by that edge's shift.", "The formation energies and levels are from single points in our DFT code with r²SCAN, at the same k-point, on the structures that VASP relaxed: the perfect cell's and the defect's at charges of +3, +2, +1, 0 and −1. The elements' energies are our DFT code's too, as the chemical potentials are. The structures, the spins, the orbitals that decide which states count, the changes in the larger supercell and the relaxation that follows a capture are VASP's. So are r²SCAN's own gap and band edges above, and the energy by which the perfect crystal traps a carrier, which therefore compares only roughly with the energies here. Any other structure's energy is VASP's, plus the two codes' difference at the nearest of those charges.", "With r²SCAN, VASP also relaxed the states that are stable or nearly so in a larger supercell, of 112 atoms whose images lie 13.1 Å apart, and corrected them likewise. That changed their energies by −0.21 eV at +3, −0.13 eV at +2, −0.08 eV at +1, 0.00 eV at 0 and −0.02 eV at −1. The results include those changes, while the structures, the relaxation that follows a capture and any other state's energy are the first cell's. Counting from the valence-band top, the first cell alone gave (+3/+2) at 1.25 eV; (+2/+1) at 1.66 eV; (+1/0) at 2.23 eV; (0/−1) at 2.54 eV.", "At a charge of −1, it has 1 Ti at 1.79 Å and 1 Ba at 2.56 Å, where O had 1 Ti at 1.79 Å and 1 Ba at 2.55 Å. At a charge of 0, with one unpaired electron and 77% of the atoms' spin on one N, it has 1 Ti at 1.89 Å and 1 Ba at 2.65 Å, where O had 1 Ti at 1.79 Å and 1 Ba at 2.55 Å. At a charge of +1, it has 1 O at 1.55 Å, 1 Ti at 1.98 Å and 1 Ba at 2.74 Å, where O had 1 Ti at 1.79 Å and 1 Ba at 2.55 Å, and lies 0.8 Å off the site, and one O atom has moved 0.8 Å towards the defect's site. At a charge of +2, with one unpaired electron and 89% of the atoms' spin on one N and one O, it has 1 O at 1.37 Å, where O had 1 Ti at 1.79 Å and 1 Ba at 2.55 Å (of which 1 Ba is now 2.78 Å away and 1 Ti is now 2.00 Å away), and lies 0.5 Å off the site, and 2 O atoms have moved 1.1 to 1.2 Å towards the defect's site. At a charge of +3, it has 2 O at 1.44 to 1.52 Å, where O had 1 Ti at 1.79 Å and 1 Ba at 2.55 Å (of which 1 Ba is now 2.92 Å away and 1 Ti is now 2.19 Å away), and lies 0.9 Å off the site, and 2 O atoms have moved 1.2 to 1.3 Å towards the defect's site.", "At a charge of 0 the defect can capture an electron from the conduction-band bottom, which frees 3.21 eV. The atoms then move, by 3.3 amu^½ Å in mass-weighted distance, and give 1.02 eV to phonons, so the emission peaks at 2.19 eV. Of that relaxation, 0.39 eV is the correction for the cell's size, mostly for the ions' polarisation beyond it. The motion and its forces are only those within the cell. By the forces that set off that motion, the phonons' mean energy is 59 meV, and so the Huang–Rhys factor is 17. That makes the band 0.58 eV wide at half its height in the cold, and 0.64 eV at 300 K. The two states' parabolas cross 1.2 eV up, which is the classical barrier to capture without light. Any error in HSE06's gap passes into these energies. Stiff modes rule the phonons' mean energy, so the Huang–Rhys factor is a lower bound. The electron is taken from its band's edge, though by this method it first traps itself in this crystal, by 0.67 eV, which would lower the zero-phonon line by as much. In our tests in GaN, this method's emission peaks were 0.15 to 0.9 eV too low.", "At a charge of +3 at least one starting structure didn't settle, or rearranged the whole cell, and is left out.", "The levels on the other sites are only for information, and are from r²SCAN's energies in the first supercell, counted from HSE06's valence-band top. On O1 it costs 0.11 eV less in mid-gap, and has (+3/+2) at 0.27 eV; (+2/0) at 2.13 eV; (0/−1) at 2.31 eV. On O4 it costs 0.09 eV less in mid-gap, and has (+3/+2) at 0.94 eV; (+2/0) at 1.97 eV; (0/−1) at 2.40 eV.", "N₂ and O₂ are taken as no richer than at 1000 K and 1 bar, and all else is at 0 K. With the Fermi level less than 1.13 eV above the valence-band top, or less than 1.26 eV below the conduction-band bottom, its energy is below zero, so it would form until it had pushed the Fermi level back.", "The charge 0 is stable by only 0.11 eV, which is within this method's error, so it may not be stable at all. No charge more positive than +3 was calculated, though it may reach one, so a level may be missing, and the formation energy too high. Only the nearest neighbours are listed, so longer bonds may be left out. An element's sites are numbered in the order in which the structure lists them. In such a compound of Ti, HSE06's gap may be too wide as well as too narrow, and the levels' depths err with it. The edges' error also passes into the formation energies of charged states, and of those with a shallow or localised carrier."]}, "run_times": {"this_property": ["Our DFT code, r²SCAN single point, 7 runs: from 14 s (28 atoms, 24 k-points) to 2.1 min (56 atoms, 1 k-point, spin-polarised) on 4 vCPUs, summing to 7.6 min.", "Our DFT code, HSE06 single point with band energies (28 atoms, 12 k-points, bands at 7 k-points): 4.8 min on 16 vCPUs (AMD EPYC).", "Our DFT code, r²SCAN single point with band energies (28 atoms, 40 k-points, bands at 4 k-points): 10 s on 16 vCPUs (AMD EPYC).", "Our DFT code, r²SCAN DFPT Γ-point phonons, permittivity and Born charges with their ground state (28 atoms, 24 k-points, further k-points of its own for the field's response): 1.8 min on 16 vCPUs (AMD EPYC).", "pydefect, finite-size charge corrections, 109 runs: 2 to 4 s each on 4 vCPUs, summing to 3.9 min.", "Its runs, timed or not, include those on the perfect crystal, and any on an element, but not those behind its hull of competing phases."]}}